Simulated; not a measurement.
{"formula": "TlCu4F7", "space_group": "Immm", "property": "Bader charges", "method": {"name": "r²SCAN+U (U = 3 eV on Cu), with Bader's analysis of the density", "program": "our DFT code", "known_error": "In our tests on over 100 crystals, our DFT code's and VASP's mean charges of an element differed by 0.01 e in the median, and by about 0.3 e at most, in perchlorates, where our DFT code's match a calculation with all the electrons."}, "notes": ["A Bader charge is not an oxidation state: in a salt it's usually smaller, and in an alloy it also counts how the atoms share the space.", "Our own script averages the atoms' charges, and gives any maximum of the density on a bond between two like atoms of a non-metal or metalloid to those atoms.", "Electrons between the atoms, as in an electride, count as an atom's unless the density has a maximum there.", "The values leave out spin–orbit coupling.", "The remaining notes are on the crystal's structure and ground state.", "r²SCAN+U can choose the wrong magnetic order, or give one to a crystal that really has none."], "caution": "The crystal's structure or ground state is in some doubt; see the notes after the results.", "values": {"mean_charges_e": {"Tl": 0.91, "Cu": 1.11, "F": -0.76}, "mean_basin_volumes_Å3": {"Tl": 27.9, "Cu": 10.2, "F": 12.9}}, "structure": {"cell": {"a": 4.183, "b": 4.702, "c": 16.181}, "sites": [["Tl", "2a", 0, 0, 0], ["Cu", "4i", 0, 0, 0.3819], ["Cu", "4j", 0.5, 0, 0.2437], ["F", "2c", 0.5, 0.5, 0], ["F", "4i", 0, 0, 0.2557], ["F", "4j", 0.5, 0, 0.1249], ["F", "4j", 0.5, 0, 0.3655]], "relaxed_in": "r²SCAN+U (U = 3 eV on Cu)", "starting_structure": "a calculated one from the Alexandria database"}, "ground_state": {"method": "r²SCAN+U", "program": "our DFT code", "energy_above_hull_meV_per_atom": 107, "magnetic_order": "ferromagnetic", "kind_of_order_is_decided_in_this_method": false}, "notes_on_the_results": {"notes": ["The remaining notes are on the crystal's structure and ground state.", "The crystal's relaxation began in space group Imm2 with 12 atoms in the primitive cell, and ended within 0.03 Å of the higher symmetry of space group Immm.", "The lowest calculated mixture of competing phases rests on the fitted energy of Cu, with which that metal's compounds are usually off by 0.1 eV for each of its atoms, and seldom by over 0.3. Alloys and other metal-rich compounds of Cu are left out in r²SCAN+U, and one of them might lower the mixture.", "The magnetic order is undecided, since the lowest states are too close to rank with confidence.", "The crystal comes out as a metal with its U, which suits insulators: a U favours moments, and an order of charges or orbitals that would open a gap can be missed."]}, "run_times": {"this_property": ["Our DFT code, r²SCAN+U single point with Bader charges (12 atoms, 576 k-points, spin-polarised): 66 s on 16 vCPUs (Intel Xeon)."]}}